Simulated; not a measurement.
{"fragment": "PtI2", "formula": "PtI2", "face": "PtSi(011)", "about": "Part of a network of reactions for the thermal atomic layer deposition of PtSi on itself. The slab was cut from the crystal at rev-vdW-DF2's lattice (a = 5.657, b = 3.626, c = 5.967 Å), and is 8.2 Å thick, with its lowest 50% of atoms held and Si outermost. In rev-vdW-DF2 it had the lowest surface energy of 37 endings of 9 low-index faces that aren't polar, each in its smallest cell, at chemical potentials midway between those of the film's equilibria with its two neighbouring solids. In rev-vdW-DF2's tests of this slab with Cl, CO and an adatom, a finer k-mesh than the energies' moved an energy of adsorption by up to 0.02 eV (1.4%), and more held layers by 0.11 eV (9.7%), where the percentages are of those energies' mean size.", "method": "Plane-wave PAW DFT. rev-vdW-DF2 made the structures and vibrations, from starts that learned potentials proposed, and r²SCAN+rVV10, optB88-vdW and RPBE are single points on those structures. optB88-vdW is close kin to rev-vdW-DF2, so their agreement shows little, and RPBE has no dispersion, so it binds large fragments too weakly. A star marks what is adsorbed. Each fragment is alone in its cell on a clean face, where a film that grows is crowded and rough. Energies are electronic, with no zero-point energy unless they say so. The slab is Pt48Si48, with its lowest 48 atoms held, in a cell of 1.58 nm² by 25 Å, with a dipole correction. Its k-mesh is 2×2 shifted for structures and 2×2 shifted for energies, which are extrapolated from a Gaussian smearing of 0.2 eV. Each energy had a search for lower electronic states. rev-vdW-DF2's also tested for a magnet, and the other methods have spin only where it found one. Free molecules and solids were relaxed in rev-vdW-DF2 too, in cells and meshes of their own, and each method has one cutoff for them and the slab. Atoms count as bonded within 1.22 times the sum of their covalent radii plus 0.1 Å, and hollows of different stacking aren't told apart. Wavenumbers are with the slab held still, so by the reduced mass the stretch of a bond to one of its atoms is too low, by up to about half where that atom is much the lighter.", "search": "The learned potential PET-MAD relaxed 112 starts, which were made by docking it at random sites. It then tried 64 changes to the lowest. Another learned potential relaxed 144 more starts. DFT relaxed 5 of the proposed structures.", "known_errors": ["Against 9 binding energies of H, O and small molecules on Ru, Rh and Ir, derived from measurements, the mean absolute error was 0.33 eV (29% of the mean size) in rev-vdW-DF2, 0.49 (43%) in r²SCAN+rVV10, 0.33 (29%) in optB88-vdW and 0.29 (25%) in RPBE. In rev-vdW-DF2, all of them were too strong. RPBE's error is mostly that of NH₃ and two alkanes, which it binds too weakly or not at all. In rev-vdW-DF2, 7 differences between them of over 0.2 eV (0.61 on average) were 25% off, and 100% had the right sign. So rev-vdW-DF2 missed our pass mark (0.2 eV and 25%, with differences under 50% off and 85% right in sign). Trends between faces are barely tested. No measured case had a halogen, a precursor or a large ligand, or was on Mo or a compound.", "In all 26 whole reactions that were checked against tabulated enthalpies (of metal halides, carbonyls and RuO₄), all four methods put the way from the gaseous precursor to the film too far uphill, by a mean 1.6 to 1.9 eV a molecule (47% to 57% of the mean size). Their spread doesn't show this error, and how it's shared among the steps is unknown.", "A random 75 early fragments were searched again, about three times as hard and from another seed. In rev-vdW-DF2 that found a state over 0.1 eV lower (3% of a mean formation energy) in 6 of them, by at most 0.8 eV. The larger ones among them had had about 50 to 65 starts on PET-MAD, where later ones have 112."], "first_starts_that_became_something_else_on_PET-MAD": {"PtI* + I*": 43}, "adsorption_energy_eV": {"reaction": "PtI2(g) → PtI2*", "unpaired_electrons_in_the_gas": 2, "rev-vdW-DF2": -4.55, "r²SCAN+rVV10": -5.01, "optB88-vdW": -4.5, "RPBE": -3.29, "range": "1.72 eV, 40% of their mean size (0.51 eV without RPBE)", "signs": "agree"}, "formation_energy_eV": {"reaction": "Pt(solid) + 2 HI(g) → PtI2* + H2(g)", "rev-vdW-DF2": -2.79, "r²SCAN+rVV10": -3.13, "optB88-vdW": -2.89, "RPBE": -2.16, "range": "0.97 eV, 35% of their mean size (0.34 eV without RPBE)", "signs": "agree"}, "desorption": {"about": "Whole, by detailed balance with an ideal gas, assuming that every collision sticks with no barrier, on 15 sites a nm². It may react sooner. The adsorbate's atoms vibrate harmonically on a rigid slab, with imaginary modes and those under 50 cm⁻¹ raised to that, which understates the entropy of what is loosely bound.", "°C": [200, 300, 400], "rev-vdW-DF2_zero_point_change_on_adsorbing_eV": 0.02, "free_energy_of_adsorption_at_10_Pa_eV": {"rev-vdW-DF2": [-3.21, -2.94, -2.67], "r²SCAN+rVV10": [-3.67, -3.4, -3.13], "optB88-vdW": [-3.16, -2.89, -2.62], "RPBE": [-1.94, -1.67, -1.41]}, "log10_rate_constant_per_s": {"rev-vdW-DF2": [-30.6, -22.3, -16.5], "r²SCAN+rVV10": [-35.5, -26.4, -20.0], "optB88-vdW": [-30.1, -21.9, -16.1], "RPBE": [-17.1, -11.2, -7.0], "range": [18.4, 15.2, 13.0], "range_without_RPBE": [5.4, 4.5, 3.9]}}, "in_rev-vdW-DF2": {"bonded": "Pt to 2 Pt and 1 Si; I to 1 Si (×2)", "bonds_to_the_slab_Å": {"Pt1–Si(s)": [2.29], "Pt1–Pt(s)": [2.77, 2.79], "I2–Si(s)": [2.6], "I3–Si(s)": [2.58]}, "own_bonds_Å": {"Pt1–I2": 2.79, "Pt1–I3": 2.8}, "bader_charge_e": -1.02, "bader_charges_e": {"Pt1": -0.53, "I2": -0.23, "I3": -0.26}, "work_function_eV": {"clean": 5.07, "with_it": 4.91}, "d_band_centre_of_the_bonded_atoms_when_clean_eV": -3.4, "largest_move_of_a_slab_atom_Å": 0.12, "wavenumbers_cm-1": "35 41 58 70 89 91 113 120 141", "poses_and_their_eV_above_it_on_the_structures_mesh": [["Pt to 2 Pt and 1 Si; I to 1 Si (×2)", 0.0], ["Pt to 2 Pt and 1 Si; I to 1 Si (×2)", 0.19], ["Pt to 2 Pt and 2 Si; I to 1 Si", 0.25], ["Pt to 2 Pt and 2 Si; I to 1 Si (×2)", 0.25], ["Pt to 2 Pt and 2 Si; I to 1 Pt; I to 1 Si", 0.33]], "structure_Å": "Pt1 0.00 0.00 1.30; I2 -0.89 -2.41 2.37; I3 -2.16 1.54 2.20; Pt(s) -0.60 -1.08 -1.21; Pt(s) 0.90 1.45 -0.88; Si(s) 1.73 -0.78 0.02; Si(s) -0.76 -3.28 -0.08; Si(s) -3.08 2.22 -0.12"}, "run_times": ["a search for a fragment's poses with the learned potential PET-MAD (99 atoms): 427 s on 16 vCPUs (Intel Xeon).", "relaxations with a learned potential, and not DFT (99 atoms): 14 s on one shared H100.", "rev-vdW-DF2 relaxation of a slab, 6 runs (96 to 99 atoms): 43 to 629 s each on 16 vCPUs (AMD EPYC, Intel Xeon).", "rev-vdW-DF2 single point on a slab, with a search for lower electronic states, 3 runs (96 to 99 atoms): 25 to 312 s each on 16 vCPUs (AMD EPYC).", "r²SCAN+rVV10 single point on a slab, with a search for lower electronic states, 2 runs (96 to 99 atoms): 137 to 193 s each on 16 vCPUs (AMD EPYC).", "optB88-vdW single point on a slab, with a search for lower electronic states, 2 runs (96 to 99 atoms): 42 to 52 s each on 16 vCPUs (AMD EPYC).", "RPBE single point on a slab, with a search for lower electronic states, 2 runs (96 to 99 atoms): 25 to 32 s each on 16 vCPUs (AMD EPYC).", "rev-vdW-DF2 force constants of an adsorbate by finite differences in the DFT code (99 atoms): 495 s on 16 vCPUs (AMD EPYC)."]}